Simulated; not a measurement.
{"formula": "CsRuOsO6", "space_group": "Imma", "property": "Bader charges", "method": {"name": "r²SCAN, with Bader's analysis of the density", "program": "our DFT code", "known_error": "In our tests on over 100 crystals, our DFT code's and VASP's mean charges of an element differed by 0.01 e in the median, and by about 0.3 e at most, in perchlorates, where our DFT code's match a calculation with all the electrons."}, "notes": ["Sites are numbered by element in the order of the structure's list, and are given only where an element's atoms differ by 0.05 e or more.", "A Bader charge is not an oxidation state: in a salt it's usually smaller, and in an alloy it also counts how the atoms share the space.", "Our own script averages the atoms' charges, and gives any maximum of the density on a bond between two like atoms of a non-metal or metalloid to those atoms.", "Electrons between the atoms, as in an electride, count as an atom's unless the density has a maximum there.", "The values leave out spin–orbit coupling.", "The remaining notes are on the crystal's structure and ground state.", "Without a U, r²SCAN can turn an insulating oxide or halide with moments into a metal.", "The magnetic orders were compared without spin–orbit coupling, which is strong on Ru and Os, and can change which is lowest.", "r²SCAN can give a metal moments that are too large, or that the real one lacks, and can choose the wrong order."], "caution": "The crystal's structure or ground state is in some doubt; see the notes after the results.", "values": {"mean_charges_e": {"Cs": 0.92, "Ru": 2.12, "Os": 2.67, "O": -0.95}, "charges_of_unlike_sites_e": {"O1": -0.92, "O2": -0.99, "O3": -0.95}, "mean_basin_volumes_Å3": {"Cs": 34.1, "Ru": 10.0, "Os": 9.7, "O": 12.8}}, "structure": {"cell": {"a": 7.132, "b": 7.218, "c": 10.149}, "sites": [["Cs", "4e", 0, 0.25, 0.6246], ["Ru", "4c", 0.25, 0.25, 0.25], ["Os", "4a", 0, 0, 0], ["O", "4e", 0, 0.25, 0.3131], ["O", "4e", 0, 0.25, 0.937], ["O", "16j", 0.1871, 0.0561, 0.123]], "relaxed_in": "r²SCAN", "starting_structure": "a calculated one from the Alexandria database"}, "ground_state": {"method": "r²SCAN", "program": "our DFT code", "energy_above_hull_meV_per_atom": 1, "magnetic_order": "antiferromagnetic"}, "notes_on_the_results": {"notes": ["The remaining notes are on the crystal's structure and ground state.", "In its magnetic order, a distortion shifts atoms by up to 0.07 Å, which is averaged out in the structure that is given."]}, "run_times": {"this_property": ["Our DFT code, r²SCAN single point with Bader charges (36 atoms, 192 k-points, spin-polarised): 4.5 min on 16 vCPUs (Intel Xeon)."]}}